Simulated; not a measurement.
{"step": "cyclo[C(CCH3)CCHCHCH]* → cyclo[C(CCH2)CCHCHCH]* + H*", "face": "NiAl(110)", "about": "Part of a network of reactions for the thermal atomic layer deposition of NiAl on itself. The slab was cut from the crystal at rev-vdW-DF2's lattice (a = 2.881 Å), and is 6.2 Å thick, with its lowest 50% of atoms held and Al and Ni outermost. In rev-vdW-DF2 it had the lowest surface energy of 8 endings of 5 low-index faces that aren't polar, each in its smallest cell, at chemical potentials midway between those of the film's equilibria with its two neighbouring solids. In rev-vdW-DF2's tests of this slab with Cl, CO and an adatom, a finer k-mesh than the energies' moved an energy of adsorption by up to 0.02 eV (1.2%), a wider cell (where the site was the same) by 0.01 eV (1.1%), and more held layers by 0.04 eV (2.9%), where the percentages are of those energies' mean size.", "method": "Plane-wave PAW DFT in our DFT code. rev-vdW-DF2 made the structures and vibrations, from starts that learned potentials proposed, and r²SCAN+rVV10, optB88-vdW and RPBE are single points on those structures. optB88-vdW is close kin to rev-vdW-DF2, so their agreement shows little, and RPBE has no dispersion, so it binds large fragments too weakly. A star marks what is adsorbed. Each fragment is alone in its cell on a clean face, where a film that grows is crowded and rough. Energies are electronic, with no zero-point energy unless they say so. The slab is Al32Ni32, with its lowest 32 atoms held, in a cell of 0.94 nm² by 22.5 Å, with a dipole correction. Its k-mesh is 2×2 shifted for structures and 3×3 for energies, which are extrapolated from a Gaussian smearing of 0.2 eV. Each energy had a search for lower electronic states. rev-vdW-DF2's also tested for a magnet, and the other methods have spin only where it found one. Wavenumbers are with the slab held still, so by the reduced mass the stretch of a bond to one of its atoms is too low, by up to about half where that atom is much the lighter. Reactants and products are each at their lowest found, and apart, from runs that aren't among those timed here. Atoms count as bonded within 1.22 times the sum of their covalent radii plus 0.1 Å, and hollows of different stacking aren't told apart.", "search": "The learned potential PET-MAD began 18 scans and 40 guesses with the bonds half made, and refined the lowest, which it also tried at 24 other places. Another learned potential climbed from 32 copies of the lowest tops. DFT tried 2 of the lowest paths, and a lower one may exist. Moves between sites and conformers are taken to be faster than the step. One calculator jumped between all these structures, which is the likely cause of any warning on its trajectory's energy.", "known_errors": ["Against 15 barriers of small molecules on Ru, Rh, Ir and NiAl, derived from measurements (three are those of functionals that match molecular beams, one of them RPBE), the mean absolute error was 0.41 eV (46% of the mean size) in rev-vdW-DF2, 0.50 (55%) in r²SCAN+rVV10, 0.35 (39%) in optB88-vdW and 0.16 (18%) in RPBE. On average rev-vdW-DF2 put the 7 from the gas 0.56 eV (77%) too low, the 5 splittings on the surface 0.29 eV (31%) too low and the 3 recombinations 0.28 eV (22%) too high. In rev-vdW-DF2, 29 differences between them of over 0.2 eV (0.87 on average) were 58% off, and 86% had the right sign. So rev-vdW-DF2 missed our pass mark (0.2 eV and 25%, with differences under 50% off and 85% right in sign). RPBE met it. Trends between faces are barely tested. No measured case had a halogen, a precursor or a large ligand, or was on Mo or a silicide.", "A random 162 steps were searched again on PET-MAD alone, about three times as hard and from another seed. In rev-vdW-DF2 its top was over 0.1 eV lower (about 14% of a typical barrier) in 24, and that much higher in 11. Only 10 of the lower ones were converged saddles that lead to the products, and those were at most 0.5 eV lower.", "As a test of the program alone, VASP made r²SCAN+rVV10 single points on the same structures for 1099 steps of smaller fragments without spin. Its barriers differed from our DFT code's by a mean 0.004 eV (0.6% of their mean size), and by at most 0.03."], "outcome": "The top is a saddle that was converged on DFT's forces, with a negative curvature along its mode. DFT relaxations from its two sides gave the structures before and after it. Those could stop at 0.05 eV/Å, so either may be a shelf and no true minimum.", "top_above_the_reactants_eV": {"rev-vdW-DF2": 0.63, "r²SCAN+rVV10": 0.57, "optB88-vdW": 0.73, "RPBE": 0.78, "range": "0.21 eV, 31% of their mean size (0.16 eV without RPBE)"}, "reaction_energy_eV": {"rev-vdW-DF2": 0.04, "r²SCAN+rVV10": -0.07, "optB88-vdW": 0.14, "RPBE": 0.22, "range": "0.29 eV, 247% of their mean size (0.21 eV without RPBE)", "signs": "differ"}, "rates": {"about": "By transition-state theory, at kT/h over the highest in free energy of the top and the two sides, with no tunnelling, diffusion or count of equivalent paths. Where two fragments meet, a constant is per site, and is to be multiplied by both coverages. The adsorbate's atoms vibrate harmonically on a rigid slab, with imaginary modes and those under 50 cm⁻¹ raised to that, which understates the entropy of what is loosely bound.", "°C": [200, 300, 400], "forward": {"rev-vdW-DF2_zero_point_change_to_the_top_eV": -0.15, "rev-vdW-DF2_prefactor_over_the_top_at_300_°C_per_s": "4.1e+12", "log10_rate_constant_per_s": {"rev-vdW-DF2": [7.5, 8.4, 9.1], "r²SCAN+rVV10": [8.1, 8.9, 9.5], "optB88-vdW": [6.5, 7.6, 8.4], "RPBE": [5.9, 7.1, 8.0], "range": [2.2, 1.8, 1.5], "range_without_RPBE": [1.6, 1.3, 1.1]}}, "backward": {"rev-vdW-DF2_zero_point_change_to_the_top_eV": -0.01, "rev-vdW-DF2_prefactor_over_the_top_at_300_°C_per_s": "1.0e+13", "log10_rate_constant_per_s": {"rev-vdW-DF2": [6.8, 7.9, 8.7], "r²SCAN+rVV10": [6.2, 7.4, 8.3], "optB88-vdW": [6.8, 7.9, 8.7], "RPBE": [7.0, 8.1, 8.9], "range": [0.8, 0.7, 0.6], "range_without_RPBE": [0.6, 0.5, 0.4]}}}, "in_rev-vdW-DF2": {"apart": {"cyclo[C(CCH3)CCHCHCH]*": "C to 1 Al and 1 Ni (×2); C to 1 Ni (×2)", "cyclo[C(CCH2)CCHCHCH]*": "C to 1 Ni (×3); C to 1 Al and 1 Ni; C to 1 Al and 2 Ni", "H*": "H to 1 Al and 2 Ni"}, "along_the_path": {"before": {"eV_against_the_top_on_the_structures_mesh": -0.66, "parting_C1–H2_Å": 1.1, "bonded": "C to 1 Al and 1 Ni (×2); C to 1 Ni (×2)"}, "top": {"eV_against_the_top_on_the_structures_mesh": 0.0, "parting_C1–H2_Å": 1.68, "bonded": "C to 1 Ni (×3); H to 1 Ni; C to 1 Al and 1 Ni (×2)"}, "after": {"eV_against_the_top_on_the_structures_mesh": -0.42, "parting_C1–H2_Å": 2.46, "bonded": "C to 1 Ni (×3); H to 1 Al and 2 Ni; C to 1 Al and 1 Ni (×2)"}}, "at_the_top": {"bonds_to_the_slab_Å": {"C1–Ni(s)": [2.13], "H2–Ni(s)": [1.53], "C5–Al(s)": [2.0], "C5–Ni(s)": [2.27], "C6–Ni(s)": [2.05], "C7–Al(s)": [1.97], "C7–Ni(s)": [2.3], "C8–Ni(s)": [2.19]}, "own_bonds_Å": {"C1–C5": 1.45, "C5–C6": 1.45, "C6–C7": 1.47, "C7–C8": 1.44, "C8–C10": 1.45, "C6–C12": 1.46, "C10–C12": 1.38}, "bader_charge_e": -2.04, "bader_charges_e": {"C1": -0.12, "C5": -0.69, "C6": -0.12, "C7": -0.75, "C8": -0.15, "C10": -0.08, "C12": -0.09}, "work_function_eV": {"clean": 4.89, "with_it": 4.36}, "d_band_centre_of_the_bonded_atoms_when_clean_eV": -1.53, "largest_move_of_a_slab_atom_Å": 0.25, "wavenumbers_cm-1": "803i 90 101 196 214 235 277 301 328 358 464 492 577 636 686 697 734 811 827 861 914 1016 1045 1058 1074 1099 1138 1200 1271 1294 1360 1430 1438 1734 2963 3036 3088 3102 3120", "structure_Å": "C1 0.00 0.00 2.09; H2 0.10 -1.46 1.27; H3 -1.04 -0.16 2.40; H4 0.71 -0.40 2.83; C5 0.30 1.28 1.49; C6 1.52 1.99 1.82; C7 1.74 3.40 1.44; C8 2.96 3.81 2.09; H9 3.20 4.84 2.35; C10 3.48 2.69 2.83; H11 4.38 2.70 3.44; C12 2.63 1.61 2.68; H13 2.77 0.63 3.14; Ni(s) 0.07 -0.56 0.03; Al(s) -0.98 1.96 0.10; Ni(s) 1.76 1.71 -0.20; Al(s) 0.65 4.32 0.08; Ni(s) 3.34 4.09 -0.05"}}, "run_times": ["a search for a fragment's poses with the learned potential PET-MAD (77 atoms): 806 s on 16 vCPUs (AMD EPYC).", "a search for a step's saddles with the learned potential PET-MAD (77 atoms): 302 s on 16 vCPUs (AMD EPYC).", "rev-vdW-DF2 search for a saddle and its ends in our DFT code, with the learned potential PET-MAD choosing the steps (77 atoms): 593 s on 16 vCPUs (AMD EPYC).", "rev-vdW-DF2 relaxation of a slab in our DFT code (64 atoms): 23 s on 16 vCPUs (AMD EPYC).", "rev-vdW-DF2 single point on a slab in our DFT code, with a search for lower electronic states, 3 runs (64 to 77 atoms): 11 to 211 s each on 16 vCPUs (AMD EPYC).", "r²SCAN+rVV10 single point on a slab in our DFT code, with a search for lower electronic states, 2 runs (64 to 77 atoms): 71 to 112 s each on 16 vCPUs (AMD EPYC).", "optB88-vdW single point on a slab in our DFT code, with a search for lower electronic states, 2 runs (64 to 77 atoms): 18 to 42 s each on 16 vCPUs (AMD EPYC).", "RPBE single point on a slab in our DFT code, with a search for lower electronic states, 2 runs (64 to 77 atoms): 17 to 33 s each on 16 vCPUs (AMD EPYC).", "searches for saddles and their ends with a learned potential, and not DFT (77 atoms): 19 s on one shared H100.", "rev-vdW-DF2 force constants of an adsorbate by finite differences in our DFT code, 3 runs (77 atoms): 288 to 454 s each on 16 vCPUs (AMD EPYC, Intel Xeon)."]}